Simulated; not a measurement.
{"formula": "Al2CS", "space_group": "I-42d", "property": "point defect", "of": {"defect": "interstitial C"}, "method": {"name": "HSE06 supercell at one k-point, with the atoms held where r²SCAN left them after a search in PBEsol, and corrected for its size", "program": "VASP 6.6.1, with our DFT code for the band gap and the permittivities, and pydefect 0.10.1 for the correction", "known_error": "This sort of defect wasn't checked systematically, but donors' levels deeper than 0.1 eV were 0.3 eV from measured ones on average, and anion vacancies' 0.5 eV."}, "notes": ["Charges from +4 to −2 were calculated, in a supercell of 64 atoms whose images lie 10.0 Å apart. There, at one mean-value k-point, away from Γ, VASP relaxed 40 defect structures with PBEsol, and then, with r²SCAN, the best at each charge that the defect held. A relaxation stops, often at its first step in the second functional, once it is predicted to gain under 4 meV more in the first or 8 meV in the second, and that gain is counted. One that runs out of steps may have up to 50 meV left. The size correction (after Kumagai and Oba) uses a static permittivity of 8.9 to 10.4 by axis.", "Each charge's spin was chosen at a k-point that splits degenerate levels, and in PBEsol unless another came close there, so a higher one may be the true one. Only its likeliest places were calculated, so a lower one may have been missed. Only the nearest neighbours are listed, so longer bonds may be left out.", "The remaining notes are on the crystal's structure and ground state.", "The gap in r²SCAN is typically 20 to 30% too narrow, by our tests."], "caution": "Some of these results are doubtful; see the notes after them.", "structure": {"cell": {"a": 5.015, "c": 9.68}, "sites": [["Al", "8d", 0.1762, 0.25, 0.125], ["C", "4a", 0, 0, 0], ["S", "4b", 0, 0, 0.5]], "relaxed_in": "r²SCAN", "starting_structure": "a calculated one from the Open Quantum Materials Database"}, "values": {"host_band_gap_eV": 2.52, "stable_charges": [2, 1, 0], "transition_levels": [{"charges": "+2/+1", "above_valence_band_eV": 1.68, "below_conduction_band_eV": 0.84}, {"charges": "+1/0", "above_valence_band_eV": null, "below_conduction_band_eV": null}]}, "ground_state": {"method": "r²SCAN", "program": "our DFT code", "energy_above_hull_meV_per_atom": 0, "magnetic_order": "none"}, "notes_on_the_results": {"notes": ["VASP then ran HSE06 on five of the defect's structures and on the perfect cell, with the atoms held. Those are the states that were stable in r²SCAN or might become so, and the hybrid hasn't tested any other charge. The valence-band top is the perfect cell's highest level, moved by r²SCAN's step from its k-point to the true top, and the gap of 2.5 eV is HSE06's by our DFT code.", "A carrier that is widely spread in r²SCAN isn't shown to be localised in the hybrid. In so small a cell its exchange with itself and the size correction then make its level too deep, so that isn't settled.", "As the Fermi level rises through the gap, the defect's charge goes from +2 to +1, then 0. (+2/+1) lies 1.68 eV above the valence-band top and 0.84 eV below the conduction-band bottom. (+1/0) isn't settled, and came out 2.10 eV above the valence-band top and 0.42 eV below the conduction-band bottom. No negative state was found to be stable in the gap (though the crossing (0/−1) lies only 0.28 eV inside the conduction band).", "Counting from the valence-band top, the study from r²SCAN's energies, in the same gap, has (+2/+1) at 1.34 eV; (+1/0) not settled. That study's energy at a charge of +1 isn't plain r²SCAN's, whose self-interaction tends to spread a carrier. The trapped electron's energy is taken from its orbital, as calculated in the same structure without that carrier.", "At a charge of +2, it has 1 C at 1.27 Å. At a charge of +1, with one unpaired electron and 71% of the atoms' spin on two C, it has 1 C at 1.30 Å. At a charge of 0, it has 1 C at 1.34 Å, and one C atom has moved 0.7 Å away from it.", "At a charge of +2, HSE06 leaves a force of 1.5 eV/Å, net of any in the perfect cell, on an atom, so that state might gain up to some tenths of an eV by relaxing. With self-interaction taken out, the study in r²SCAN traps an electron 1.19 eV from the conduction-band bottom, at a charge of +1. Methods can differ by half an eV or more on such a carrier, even on one structure.", "HSE06 often makes so wide a gap too narrow, by a few tenths of an eV or, in the widest, by over 2 eV, so levels may lie further from one edge or both than is given, and one just inside the true gap may be missed."]}, "run_times": {"this_property": ["Our DFT code, r²SCAN single point (8 atoms, 75 k-points): 3 s on 4 vCPUs (AMD EPYC 9R45).", "Our DFT code, HSE06 single point with band energies (8 atoms, 75 k-points, bands at 2 k-points): 16 s on 16 vCPUs (Intel Xeon).", "Our DFT code, r²SCAN single point with band energies (8 atoms, 147 k-points, bands at 4 k-points): 3 s on 4 vCPUs (AMD EPYC 9R45).", "Our DFT code, r²SCAN DFPT Γ-point phonons, permittivity and Born charges with their ground state (8 atoms, 128 k-points, further k-points of its own for the field's response): 12 s on 16 vCPUs (Intel Xeon).", "pydefect, finite-size charge corrections, 46 runs: 2 to 4 s each on 4 vCPUs, summing to 1.7 min.", "Its runs, timed or not, include those on the perfect crystal, and the semilocal search for the defect's structures."]}}